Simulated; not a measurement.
{"formula": "Na4Bi3MnS8", "space_group": "R-3m", "property": "magnetic ground state among collinear orders", "method": {"name": "r²SCAN", "program": "dft", "known_error": "On metals of V to Ni other than oxides and halides in our tests, it told rightly whether a magnet has a net moment or is an antiferromagnet in 82 of 96, made strong magnets' net moments 14% too large on average, and gave moments to 13 of 22 that have no magnetic order. Its competing phases and elements may have used any of our builds. Put on one zero, their energies agreed within 0.13 meV per atom in nine of ten, but about one magnetic run in fifty ended in another state."}, "notes": ["The moments are spins alone, and a site's is that within a sphere whose radius is about 0.4 of its atom's shortest bond.", "A label such as S2 counts that element's sites, in the structure's order.", "The values with spin–orbit coupling rest on a further run, with no atom moved and the spins started along c. All the others leave it out.", "The polarisation is averaged over about 0.1 eV.", "Without a U, r²SCAN can turn an insulating sulfide or selenide with moments into a metal, as r²SCAN did GaV₄S₈ in our tests, though most such metals had no gap in HSE06 either.", "r²SCAN can give a metal moments that are too large, or that the real one lacks, and can choose the wrong order."], "caution": "Some of these results are doubtful; see the notes after them.", "structure": {"cell": {"a": 7.915, "c": 20.07}, "sites": [["Na", "3a", 0, 0, 0], ["Na", "9e", 0.5, 0, 0], ["Bi", "9d", 0.5, 0, 0.5], ["Mn", "3b", 0, 0, 0.5], ["S", "6c", 0, 0, 0.2481], ["S", "18h", 0.1532, 0.8468, 0.5745]], "relaxed_in": "r²SCAN", "starting_structure": "a calculated one from the Alexandria database"}, "values": {"magnetic_order": "ferromagnetic", "kind_of_order_is_decided_in_this_method": true, "net_moment_μB_per_formula_unit": 4.0, "magnetisation_T": 0.13, "site_moments_μB": {"Mn": 3.99, "S2": -0.04}, "spin_polarisation_at_fermi_level_percent": 100, "whole_band_gap_of_the_insulating_spin_eV": 2.18, "with_spin_orbit": {"sizes_of_spin_moments_μB": {"Mn": 3.99}, "net_spin_moment_μB_per_formula_unit": 3.99}, "without_it_on_the_same_k_points": {"sizes_of_spin_moments_μB": {"Mn": 3.99}, "net_spin_moment_μB_per_formula_unit": 4.0}, "list_of_orders": [{"order": "parallel spins", "energy_meV_per_magnetic_atom": 0}, {"order": "spins opposed in none of the Mn–Mn pairs at 7.91 Å and all at 8.10 Å", "energy_meV_per_magnetic_atom": 13.2}, {"order": "spins opposed in 1/3 of the Mn–Mn pairs at 7.91 Å and 1/6 at 8.10 Å", "energy_meV_per_magnetic_atom": 23}, {"order": "spins opposed in 2/3 of the Mn–Mn pairs at 7.91 Å and 1/3 at 8.10 Å", "energy_meV_per_magnetic_atom": 41}]}, "ground_state": {"method": "r²SCAN", "program": "dft", "energy_above_hull_meV_per_atom": 48}, "notes_on_the_results": {"notes": ["By their coarse meshes of k-points, the list's energies can be several meV off.", "This is the lowest state found from seven collinear starts. The list's distances and energies, per Mn, are from rougher runs with fewer k-points, on the structure relaxed from parallel spins. With the full k-points, and relaxed only where that promised a gain, the best other state lies 11.1 meV per Mn higher. The list leaves out further states, from +66 up.", "The Mn ions lie on a symmetry axis and, by a rough count from the net moment, may have their d level partly filled. Uniform strains that split it led to no clearly lower state, but no run started from a Jahn–Teller distortion that alternates from ion to ion. So r²SCAN could have missed a gap that needs such a distortion, or an order of the orbitals or charges.", "The ground state's Fermi level lies about 0.3 eV below a gap of about 1.7 eV, with 1 hole between them for every 16 atoms. It is a half-metal, with its gap in the minority spin."]}}